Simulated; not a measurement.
{"formula": "V2OF5", "space_group": "P1", "property": "orbital make-up of the electronic states", "method": {"name": "r²SCAN+U (U = 1 eV on V), with Löwdin's projections of the states", "program": "our DFT code", "known_error": "In our tests on eleven compounds of Cr to Ni, VASP's U, which acts on other orbitals than our DFT code's, gave the d states 1 to 9 points more of the valence edge, in one made the lowest empty state another band's, and moved the d states' centre up by up to 0.4 eV and the anion's p down by up to 0.6 in the five where those were compared, while another choice of orbitals often changes a share by 10 to 60% of itself."}, "notes": ["Our DFT code projects the states on free atoms' orbitals, made orthogonal by Löwdin's method, and our own script averages over energy, so counts and shares are approximate.", "A shell's centre is the mean energy of the middle 80% of its filled states, over all its element's atoms, and its marks are the means around their 10% and 90% points. Its count includes its share of the bonds, so a formally empty shell has one too.", "What a shell has below the lowest energy that is counted, as in the 2s bands of N, O and F, is left out, so its count can be short.", "Energies are from the valence-band top, and states are counted down to −12 eV. A shell may have gaps between its marks, so its centre is a mean and needn't be a level. Weight in a distant band can pull a mark far out, and the centre too.", "The U lowers the filled states of the shell that it acts on and raises the empty ones, so these figures depend on its size.", "The shares of the highest filled and the lowest empty state are means over any states that are degenerate with them. Those within 0.3 eV can differ, since a flatter band nearby can outweigh that state.", "The rest of the states lies in shells that aren't named, such as most elements' outer s, or in no orbital, as between the atoms. Most metals' empty p shells aren't projected on, so their neighbours' counts and shares take in part of that weight.", "The remaining notes are on the crystal's structure and ground state.", "In our tests on five chlorides and bromides, the gap in r²SCAN with a U was up to 1.5 eV too narrow. We have tested no fluoride, whose gap may be several eV too narrow.", "r²SCAN+U can choose the wrong magnetic order, or give one to a crystal that really has none."], "caution": "The crystal's structure or ground state is in some doubt; see the notes after the results.", "values": {"filled_shells": {"V 3d": {"electrons_per_atom": 2.9, "centre_eV": -3.22, "lower_mark_eV": -6.6, "upper_mark_eV": -0.2}, "O 2p": {"electrons_per_atom": 4.6, "centre_eV": -3.93, "lower_mark_eV": -5.9, "upper_mark_eV": -2.9}, "F 2p": {"electrons_per_atom": 5.6, "centre_eV": -5.06, "lower_mark_eV": -6.7, "upper_mark_eV": -3.5}}, "shares_within_0.3_eV_of_the_valence_band_top_percent": {"V 3d": 80, "F 2p": 16, "O 2p": 3, "the rest": 2}, "shares_within_0.3_eV_of_the_conduction_band_bottom_percent": {"V 3d": 85, "F 2p": 10, "O 2p": 4, "the rest": 2}, "shares_of_the_highest_filled_state_percent": {"V 3d": 78, "F 2p": 18, "O 2p": 3, "the rest": 1}, "shares_of_the_lowest_empty_state_percent": {"V 3d": 86, "F 2p": 9, "O 2p": 3, "the rest": 2}, "other_spins_edge_below_the_valence_band_top_eV": 2.79, "other_spins_edge_above_the_conduction_band_bottom_eV": 1.08, "top_and_bottom_have_opposite_spins": false}, "structure": {"cell": {"a": 5.151, "b": 5.321, "c": 16.986, "alpha": 83.08, "beta": 81.5, "gamma": 61.22}, "sites": [["V", "1a", 0, 0, 0], ["V", "1a", 0.1114, 0.1419, 0.63], ["V", "1a", 0.2193, 0.2715, 0.2427], ["V", "1a", 0.3537, 0.3537, 0.8837], ["V", "1a", 0.4925, 0.4984, 0.4985], ["V", "1a", 0.6267, 0.6241, 0.1262], ["V", "1a", 0.7459, 0.7313, 0.7496], ["V", "1a", 0.8544, 0.9085, 0.3784], ["O", "1a", 0.013, 0.4084, 0.6873], ["O", "1a", 0.2131, 0.211, 0.9571], ["O", "1a", 0.7569, 0.1825, 0.4317], ["O", "1a", 1.0063, 0.4194, 0.1696], ["F", "1a", 0.0405, 0.0267, 0.2846], ["F", "1a", 0.2036, 0.8226, 0.5635], ["F", "1a", 0.2191, 0.835, 0.0894], ["F", "1a", 0.2504, 0.6696, 0.4122], ["F", "1a", 0.2744, 0.2897, 0.5371], ["F", "1a", 0.2874, 0.6847, 0.939], ["F", "1a", 0.4649, 0.4623, 0.2143], ["F", "1a", 0.4491, 0.0762, 0.8085], ["F", "1a", 0.4872, 0.0698, 0.33], ["F", "1a", 0.5104, 0.8973, 0.6612], ["F", "1a", 0.5207, 0.5406, 0.7937], ["F", "1a", 0.5345, 0.946, 0.1842], ["F", "1a", 0.7047, 0.7086, 0.4618], ["F", "1a", 0.7044, 0.3105, 0.0631], ["F", "1a", 0.7264, 0.325, 0.5864], ["F", "1a", 0.7605, 0.1621, 0.9119], ["F", "1a", 0.7712, 0.7846, 0.0354], ["F", "1a", 0.9715, 0.5541, 0.3177], ["F", "1a", 0.9637, 0.9351, 0.7107], ["F", "1a", 0.9751, 0.597, 0.8393]], "relaxed_in": "r²SCAN+U (U = 1 eV on V)", "starting_structure": "a calculated one from the Materials Project"}, "ground_state": {"method": "r²SCAN+U", "program": "our DFT code", "energy_above_hull_meV_per_atom": 0, "magnetic_order": "ferromagnetic", "kind_of_order_is_decided_in_this_method": false}, "notes_on_the_results": {"notes": ["The remaining notes are on the crystal's structure and ground state.", "The magnetic order is undecided, since the lowest states are too close to rank with confidence.", "The electrons with a U may settle in several states, and this is the lowest that a search found in this cell."]}, "run_times": {"this_property": ["Our DFT code, r²SCAN+U single point with density of states (32 atoms, 108 k-points, 624-point k-mesh for the density of states, spin-polarised): 15 min on 16 vCPUs (Intel Xeon)."]}}